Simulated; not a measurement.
{"formula": "NaCd4P3", "space_group": "R-3m", "property": "barrier to an atom's migration", "of": {"atom": "P", "mechanism": "interstitial", "path": "the easiest"}, "method": {"name": "HSE06 in a supercell, on paths from nudged elastic bands in the learned potential PET-MAD", "program": "The DFT code, with UPET 0.3.1 and ASE 3.30 for the paths", "known_error": "In our tests on 21 barriers of charged defects in insulators, nearly all of them vacancies, HSE06 missed the measured one by 0.16 eV on average and was too low in 17, where r²SCAN missed by 0.13 eV; none of those defects was neutral."}, "notes": ["The barrier is the least energy, above the lowest form of one isolated interstitial, at which the hops that were found join into an endless path. The energy to make the interstitial, its binding to other defects, and zero-point motion are left out.", "The supercell has 128 atoms and repeats every 15.0 Å, with the crystal's lattice held. The supercell is neutral, but its interstitial may pass charge to the crystal's bands, and a real one may be charged. The lattice is r²SCAN's, and HSE06's own could give another barrier.", "The potential's own figures, the hops' lengths and the size corrections come from structures that the learned potential PET-MAD relaxed and DFT didn't. The potential was trained on r²SCAN.", "Each energy has its own size correction, for the strain between the defect and its periodic copies, which the potential finds in a cell of 256 atoms.", "HSE06 samples the supercell's whole zone with a mesh of 4 k-points.", "For such a defect a potential can be much farther from DFT than for a simple ion in a salt.", "An element's sites are numbered in the order in which the structure lists them.", "The search follows a limited number of forms and hops, and can miss a lower path.", "Fixed settings of the search for hops, unless a run says otherwise: BFGS relaxes the defect's forms to 0.015 eV/Å or for 150 steps, whichever comes first. Each hop is first relaxed halfway along, in up to 5 of the roomiest ways past the atoms in between. Only hops that may bear on a barrier, and a few more, get a band, by one of those ways. Another way gets one only if its middle lies below that band's top, so a lower way can be missed. A band starts with 5 to 9 images between its ends, and has springs of 1 eV/Å² and the improved tangent. FIRE moves it to 0.3 eV/Å or for 25 steps, and then, with its top image climbing and looser limits for the others, to 0.04 eV/Å or for 80 steps. A band that passes a resting place is split there. A top image that hasn't settled is then moved on its own, by BFGS. A hop is given up if its ends relax to other places, if over 0.12 eV/Å is left on its top image, or if an atom jumps over 2.2 Å between images. In a larger cell BFGS relaxes each form and saddle to 0.01 eV/Å or for 110 steps, with a saddle kept from moving along its unstable mode, or along its band if none is found. It counts as lost there if its fastest atom's distance to one of its 4 nearest neighbours changes by over 0.3 Å. Any band still running 120 minutes into the search is stopped, and so is any relaxation at 180 minutes.", "Fixed settings of the denser bands in PET-MAD: up to 12 hops that still have no saddle, and may decide the easiest path or the barrier that was asked for, get such bands from two starts, and keep the lower. Those have 7 to 35 images between their ends, whatever number the run has set, and springs of 5 eV/Å². FIRE moves them whole for up to 250 steps, and only then do their top images climb, by BFGS. They are given up 220 minutes into the search, and in this potential the search's other two limits on time are 180 minutes longer than usual.", "Fixed settings of DFT's correction of a hop: it takes up to 10 quasi-Newton steps, which start from the potential's force constants and move no atom over 0.2 Å. They end once the next is predicted to change the energy by under 0.02 eV, or 0.06 after the last that is allowed, and that change is added. A saddle whose first forces reach 0.15 eV/Å (rms) is also tested by a step off it, if any step is left. HSE06 takes its own such steps after the semilocal functional's, from that one's geometry and force constants wherever it has settled the cell."], "caution": "Some of these results are doubtful; see the notes after them.", "structure": {"cell": {"a": 4.346, "c": 33.447}, "sites": [["Na", "3a", 0, 0, 0], ["Cd", "6c", 0, 0, 0.2005], ["Cd", "6c", 0, 0, 0.4018], ["P", "3b", 0, 0, 0.5], ["P", "6c", 0, 0, 0.278]], "relaxed_in": "r²SCAN", "starting_structure": "a calculated one from the Open Quantum Materials Database"}, "values": {"barrier_eV": 0.94, "path_crosses_the_crystal": "in the ab plane", "hops_calculated_in_DFT": [{"between": "two like forms of the interstitial", "atoms_move_by_Å": [3.19, 1.08, 0.99], "saddle_above_the_lowest_form_eV": 0.94}, {"between": "two like forms of the interstitial", "atoms_move_in_step": false, "atoms_move_by_Å": [3.75, 1.08, 0.99], "saddle_above_the_lowest_form_eV": 1.25}], "energy_above_the_lowest_form_eV": {"the form that turned up along a path": 0.0, "form A": 0.05}, "neighbours_of_the_atom_that_moves_farthest": {"at_the_limiting_saddle": "2 Cd at 2.54 to 2.62 Å and 2 P at 2.32 to 2.40 Å", "nearest_other_atom_there": "Cd at 3.08 Å", "nearest_Cd_there_had_they_not_moved": "1.67 to 2.02 Å"}, "size_correction_in_the_barrier_eV": -0.01, "by_the_learned_potential_alone": {"barrier_eV": 1.2, "energies_along_the_limiting_hop_without_size_correction_eV": [0.05, 0.44, 1.21, 1.01, 0.33, 0.12, 0.37, 1.11, 0.35, 0.08], "limiting_hop_bows_by_Å": 1.4}}, "ground_state": {"method": "r²SCAN", "program": "dft", "energy_above_hull_meV_per_atom": 0, "magnetic_order": "none"}, "notes_on_the_results": {"notes": ["In PET-MAD the perfect supercell is slightly unstable: relaxed from small random shifts, its atoms end up to 0.31 Å from their sites, and its energy falls by 1.2 meV per atom, or 0.16 eV in all. The hops are those of the distorted supercell, with one of each kind standing for the rest, though sites that should be alike differ by 0.03 eV.", "As the potential relaxes it, without DFT, the interstitial can rest in several forms. The lowest turned up only along one of the paths, and is a pair of P atoms 2.05 Å apart, in place of one on a site of P1. Form A, which is 0.06 eV higher, is a pair of P atoms 2.07 Å apart, in place of one on a site of P1.", "The path passes a resting place that DFT didn't calculate, and that the potential, on a structure that it alone relaxed, puts within 0.12 eV of the lowest form. If DFT had it lower than that form, the barrier would be higher by the difference.", "In the potential, and before any correction for the cell's size, the limiting hop has a resting place on the way, 1.09 eV below the saddle.", "For comparison, r²SCAN by the DFT code puts the limiting saddle 1.05 eV above the same form of the interstitial, with the same correction for the cell's size, where HSE06 has 0.94.", "With the interstitial at rest the supercell has an empty level that doesn't lie clearly above the crystal's valence band, so the interstitial itself may be charged. A band's carriers are described poorly by so few k-points, which can shift the barrier.", "The interstitial and the saddle were both started with a spin, and ended with none.", "On the interstitial as r²SCAN had relaxed it, HSE06 found forces of 0.02 eV/Å (rms), for which the change from relaxing, under 0.02 eV, was only estimated. On the saddle as r²SCAN had relaxed it, HSE06 found forces of 0.05 eV/Å (rms), and took 2 steps, which moved atoms by up to 0.08 Å.", "Of 5 candidate hops, the potential has a finished band for each. With no correction for the cell's size, it has the limiting hop's top at 1.21 eV. The lowest hop that this calculation left to the potential is one in which the interstitial only turns in place, 2 atoms moving by 1.43 and 1.40 Å, with its top at 1.11 eV.", "The limiting hop has another hump, at 1.11 eV in the potential, which DFT didn't calculate, so the barrier may be higher.", "In the supercell the potential has 1.21 eV for the saddle that limits its own easiest path, and on the same structures, with no atom moved, a second potential, PET-OMat, has 0.97 eV.", "The remaining notes are on the crystal's structure and ground state.", "In r²SCAN, a gap as narrow as this crystal's is often half the real one, or less."]}, "run_times": {"this_property": ["HSE06 single point (8 atoms, 50 k-points): 7 s on 16 vCPUs (Intel Xeon).", "HSE06 single point, 10 runs (129 atoms, 4 k-points, spin-polarised): 6.7 to 23 min each on 32 vCPUs, summing to 2.8 h.", "r²SCAN single point (8 atoms, 50 k-points): 8 s on 4 vCPUs (Intel Xeon).", "r²SCAN single point, 17 runs (129 atoms, 4 k-points, spin-polarised): 98 s to 5.4 min each on 16 vCPUs (Intel Xeon), summing to 58 min.", "The learned potential PET-MAD, relaxations and nudged elastic bands for an interstitial's hops, then single points of the smaller cell in PET-OMat (129 atoms, at least 5 paths, minima and saddles relaxed again with 257 atoms): 3.8 h on 16 vCPUs (Intel Xeon).", "The learned potential PET-MAD, finite-difference Hessian to precondition DFT's steps, 4 runs (129 atoms): 1.7 to 1.9 min each on 4 vCPUs (AMD EPYC), summing to 7.2 min.", "Together these used 165 vCPU-hours."]}}